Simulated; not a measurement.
{"formula": "Na2UPu2S6", "space_group": "C2/m", "property": "a calculation that gave no result", "of": {"calculation": "an absorption spectrum", "settings": {"gap": "HSE06", "wavelength": 589, "thickness": 500}}, "method": {"name": "an absorption spectrum, for the crystal as relaxed in r²SCAN+rVV10", "program": "dft"}, "notes": ["The remaining notes are on the crystal's structure and ground state.", "A partly filled 5f shell has several states in r²SCAN, and a calculation can end in one that is up to 0.1 eV per atom above the lowest, with another gap and another ranking of the magnetic orders.", "The ground state's moments on uranium and plutonium are the spins alone, without the orbital moments that spin–orbit coupling brings. The real moments on uranium and plutonium, and their order, may be quite different, or they may vanish.", "r²SCAN+rVV10 can choose the wrong magnetic order, or give one to a crystal that really has none."], "caution": "The crystal's structure or ground state is in some doubt; see the notes after the results.", "structure": {"cell": {"a": 7.059, "b": 12.153, "c": 6.864, "beta": 109.84}, "sites": [["Na", "4g", 0, 0.1698, 0], ["U", "2c", 0, 0, 0.5], ["Pu", "4h", 0, 0.3364, 0.5], ["S", "4i", 0.2461, 0, 0.2706], ["S", "8j", 0.2355, 0.1644, 0.7251]], "relaxed_in": "r²SCAN+rVV10", "starting_structure": "a calculated one from the Alexandria database"}, "ground_state": {"method": "r²SCAN+rVV10", "program": "dft", "energy_above_hull_meV_per_atom": 63, "magnetic_order": "ferromagnetic", "kind_of_order_is_decided_in_this_method": false}, "notes_on_the_results": {"notes": ["The electrons settled in another state when the spectrum was calculated.", "The remaining notes are on the crystal's structure and ground state.", "The magnetic order is undecided, since the lowest states are too close to rank with confidence.", "The gap depends on the order: in r²SCAN+rVV10 and on the same k-points, another state, with opposed spins and no net moment, has a gap that is 0.50 eV wider.", "In r²SCAN+rVV10, a gap as narrow as this crystal's is often half the real one, or less."]}, "run_times": {"this_calculation": ["r²SCAN+rVV10 single point with independent-particle optics (11 atoms, 180 k-points, 1 k-point for the optics, 51 empty bands, spin-polarised): 4.3 min on 16 vCPUs (Intel Xeon)."]}}